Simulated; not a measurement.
{"formula": "BaF2", "space_group": "Fm-3m", "property": "the elastic constants, and the bulk, shear and Young's moduli", "method": {"name": "small strains, starting from the crystal as relaxed in r²SCAN", "program": "our DFT code", "run_in": "r²SCAN", "as_run": ["Our DFT code strained the relaxed crystal, in r²SCAN."], "in_general": "The cell is strained slightly along each independent direction, its atoms are relaxed, and the elastic constants are read from the stresses, in the ground state's own method and magnetic order. The moduli are Hill's means for a dense polycrystal at 0 K. They say how a perfect crystal gives at first, and nothing of when it yields or breaks. Our DFT code, VASP or ABINIT gives the forces and stresses, and our own scripts fit the constants to them. Outside our DFT code they also relax the atoms, and they correct VASP's stress for its cutoff."}, "notes": ["Our DFT code strained the relaxed crystal, in r²SCAN."], "structure": {"cell": {"a": 6.195}, "sites": [["Ba", "4a", 0, 0, 0], ["F", "8c", 0.25, 0.25, 0.25]], "relaxed_in": "r²SCAN", "starting_structure": "a measured one from the Crystallography Open Database"}, "values": {"bulk_modulus_in_GPa": 61, "shear_modulus_in_GPa": 26, "Young's_modulus_in_GPa": 67}, "notes_on_the_results": {"notes": ["Elastic constants in GPa (atoms relaxed under strains of about 1%): C₁₁ = 94.2, C₁₂ = 44.6, C₄₄ = 26.2.", "A polycrystal, by Hill's mean: bulk modulus 61.1 GPa, shear modulus 25.6 GPa, Young's modulus 67.5 GPa, Poisson's ratio 0.32."]}, "run_times": {"this_calculation": ["Our DFT code, r²SCAN relaxation in a fixed cell for the elastic constants, 2 runs (3 atoms, 7×7×7 k-mesh, 3 steps): 6 to 13 s each on 4 vCPUs (AMD EPYC)."]}}